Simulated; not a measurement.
{"formula": "CoPdRhS4", "space_group": "Imma", "property": "magnetic ground state among collinear orders", "method": {"name": "r²SCAN", "program": "dft", "known_error": "On metals of V to Ni other than oxides and halides in our tests, it told rightly whether a magnet has a net moment or is an antiferromagnet in 82 of 96, made strong magnets' net moments 14% too large on average, and gave moments to 13 of 22 that have no magnetic order. Its competing phases and elements may have used any of our builds. Put on one zero, their energies agreed within 0.13 meV per atom in nine of ten, but about one magnetic run in fifty ended in another state."}, "structure": {"cell": {"a": 6.804, "b": 7.063, "c": 9.578}, "sites": [["Co", "4c", 0.25, 0.25, 0.25], ["Pd", "4e", 0, 0.25, 0.6322], ["Rh", "4a", 0, 0, 0], ["S", "8h", 0, 0.0374, 0.2451], ["S", "8i", 0.2268, 0.25, 0.0149]], "relaxed_in": "r²SCAN", "starting_structure": "a calculated one from the Alexandria database"}, "values": {"magnetic_order": "none", "kind_of_order_is_decided_in_this_method": true, "net_moment_μB_per_formula_unit": 0.0}, "ground_state": {"method": "r²SCAN", "program": "dft", "energy_above_hull_meV_per_atom": 45}, "notes_on_the_results": {"notes": ["No lower state came from starting with parallel or opposed spins."]}}